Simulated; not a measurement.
{"formula": "LiGeSbTe3", "space_group": "P3m1", "property": "Mössbauer parameters", "of": {"nucleus": "121Sb"}, "method": {"name": "r²SCAN+rVV10", "program": "dft", "known_error": "In our tests its isomer shifts missed 16 measured ones by 0.5 mm/s on average, and its quadrupole couplings missed 83 measured ones of various elements, three of them Sb's, by 10% in the median."}, "notes": ["The parameters are for atoms at rest. Velocities are for the γ ray of 37.13 keV. The coupling is eQVzz, for the ground level's tabulated quadrupole moment Q of −543 mb (Stone, IAEA, INDC(NDS)-0833, 2021).", "The isomer shift is against InSb, from the density at the nucleus by a straight line that is fitted to the measured shifts of 16 sites. In our tests that line put InSb itself at +0.47 mm/s, and not at zero. How well it ranks similar crystals hasn't been tested.", "Spin–orbit coupling is left out, which can move the gradients at and beside Sb and Te. In our tests it moved some heavy elements' by next to nothing, and Bi's in Bi₂Se₃ by over half.", "The remaining notes are on the crystal's structure and ground state.", "Without spin–orbit coupling, a narrow gap in r²SCAN+rVV10 of a compound of Sb, Te, Hg or Tl can be too wide as well as too narrow.", "With spin–orbit coupling a gap in r²SCAN+rVV10 is usually too narrow, so it needn't be nearer the real one than the gap without."], "values": {"sites": {"Sb": {"isomer_shift_mm_per_s": -6.64, "quadrupole_coupling_mm_per_s": -1.22, "Vzz_1e21_V_per_m2": 2.78, "asymmetry": 0, "Vzz_axis": "along c"}}}, "structure": {"cell": {"a": 4.252, "c": 10.596}, "sites": [["Li", "1a", 0, 0, 0], ["Ge", "1b", "1/3", "2/3", 0.3136], ["Sb", "1c", "2/3", "1/3", 0.6677], ["Te", "1a", 0, 0, 0.4973], ["Te", "1b", "1/3", "2/3", 0.8433], ["Te", "1c", "2/3", "1/3", 0.1713]], "relaxed_in": "r²SCAN+rVV10", "starting_structure": "a calculated one from the Materials Project"}, "ground_state": {"method": "r²SCAN+rVV10", "program": "dft", "energy_above_hull_meV_per_atom": 34, "magnetic_order": "none"}, "notes_on_the_results": {"notes": ["By Löwdin's projections, Sb's valence shell holds 1.94 s and 2.70 p electrons, of which the p orbital along the axis of Vzz holds 0.88 electrons, and the two across it 0.91 each on average. These counts move charge from anions to cations, so they compare only between sites with like neighbours, and to about 0.03 electron. In our tests an imbalance of under 0.2 electron followed the gradient poorly. In a few test crystals an s electron was worth about −19 mm/s of shift, and a p electron +1."]}, "run_times": {"this_property": ["r²SCAN+rVV10 single point with electric field gradients (6 atoms, 243 k-points): 20 s on 4 vCPUs (Intel Xeon).", "r²SCAN+rVV10 single point (6 atoms, 243 k-points): 28 s on 4 vCPUs (Intel Xeon).", "Together these used 3.2 vCPU-minutes."]}}